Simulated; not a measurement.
{"formula": "InGeS3", "space_group": "P-31m", "property": "point defect", "of": {"defect": "Se on S's site"}, "method": {"name": "r²SCAN+rVV10 supercell at one k-point, searched from several starting structures in PBEsol, corrected for its size, and set against HSE06's band edges", "program": "VASP 6.6.1, with our DFT code for the band edges and the permittivity, and pydefect 0.10.1 for the correction"}, "notes": ["Charges from +2 to −2 were calculated, in a supercell of 60 atoms whose images lie 10.9 Å apart. There, at one mean-value k-point, away from Γ, VASP relaxed 15 defect structures with PBEsol, and then, with r²SCAN+rVV10, the best at each charge that the defect held. A relaxation stops, often at its first step in the second functional, once it is predicted to gain under 4 meV more in the first or 8 meV in the second, and that gain is counted. One that runs out of steps may have up to 50 meV left. The size correction (after Kumagai and Oba) uses a static permittivity of 5.4 to 15.0 by axis.", "An electron that might trap itself beside it wasn't sought. Only the nearest neighbours are listed, so longer bonds may be left out.", "The remaining notes are on the crystal's structure and ground state.", "The gap in r²SCAN+rVV10 is typically 20 to 30% too narrow, by our tests."], "caution": "Some of these results are doubtful; see the notes after them.", "values": {"stable_charges": null, "transition_levels": null, "formation_energy_with_fermi_level_at_valence_band_top_eV": null, "formation_energy_with_fermi_level_in_mid_gap_eV": null}, "structure": {"cell": {"a": 6.298, "c": 6.549}, "sites": [["In", "2c", "1/3", "2/3", 0], ["Ge", "2e", 0, 0, 0.1782], ["S", "6k", 0.3433, 0, 0.2581]], "relaxed_in": "r²SCAN+rVV10", "starting_structure": "a calculated one from the Alexandria database"}, "ground_state": {"method": "r²SCAN+rVV10", "program": "our DFT code", "energy_above_hull_meV_per_atom": 6, "magnetic_order": "none"}, "notes_on_the_results": {"notes": ["The band edges are HSE06's, by our DFT code, 1.9 eV apart. Aligned by the mean electrostatic potential, HSE06's valence-band top lies 0.31 eV below r²SCAN+rVV10's, and its conduction-band bottom 0.15 eV above r²SCAN+rVV10's, whose gap is 1.45 eV with the supercell's settings. Unless it is said below, a deep level stays put while those edges move, so its depth changes by that edge's shift.", "The defect's levels aren't settled, since the search for a trapped hole found only one that has at most a quarter of its orbital on any one atom, and whose depth this method can't give.", "What follows is what came out all the same, and none of it is settled. The states that are counted give no level in the gap.", "At a charge of 0, it has 1 Ge at 2.35 Å and 2 In at 2.75 to 2.79 Å, where S had 1 Ge at 2.22 Å and 2 In at 2.67 Å.", "Formation energy, not settled: 0.07 eV with the Fermi level in mid-gap (0.07 eV at the valence-band top and 0.07 eV at the conduction-band bottom), under the conditions of growth that favour the defect most, with chemical potentials, counted from the elements at 0 K, of −0.49 eV for Se and −0.58 eV for S, in equilibrium with solid InGeSe₃ from OQMD.", "These further numbers aren't settled. At a charge of +1 the search for a trapped hole found one that is bound by 0.09 eV, but only 15% of it lies on its leading atom. The distortion that traps the hole costs 0.53 eV, so that its light would peak at 1.30 eV.", "The remaining notes are on the crystal's structure and ground state.", "The crystal lies 6 meV per atom above another structure of this formula, one from our own calculations in space group R-3."], "on_the_method": {"known_error": "This sort of defect wasn't checked systematically, but donors' levels deeper than 0.1 eV were 0.4 eV from measured ones on average, and anion vacancies' 0.6 eV; formation energies were 0.5 eV off for Schottky and Frenkel pairs, nearly all in halides, and a like calculation of neutral oxygen vacancies was 0.8 eV off."}}, "run_times": {"this_property": ["Our DFT code, r²SCAN single point, 2 runs (10 atoms): 7 s (4×4×4 k-mesh) and 10 s (192 k-points) on 4 vCPUs (AMD EPYC).", "Our DFT code, r²SCAN single point with band energies, 2 runs (10 atoms, 4×4×4 k-mesh): 9 s (bands at 15 k-points) and 14 s (bands at 63 k-points) on 4 vCPUs (AMD EPYC).", "Our DFT code, HSE06 single point with band energies (10 atoms, 81 k-points, bands at 1 k-point): 60 s on 16 vCPUs (Intel Xeon).", "Our DFT code, r²SCAN single point with band energies (10 atoms, 96 k-points, bands at 4 k-points): 8 s on 4 vCPUs (Intel Xeon).", "Our DFT code, r²SCAN DFPT Γ-point phonons, permittivity and Born charges with their ground state (10 atoms, 81 k-points, further k-points of its own for the field's response): 93 s on 4 vCPUs (Intel Xeon 6975P-C).", "pydefect, finite-size charge corrections, 16 runs: 2 to 4 s each on 4 vCPUs, summing to 53 s.", "Its runs, timed or not, include those on the perfect crystal, and any on an element, but not those behind its hull of competing phases."]}}